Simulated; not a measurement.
{"formula": "YPdSb", "space_group": "P6_3mc", "property": "plasma frequency and Fermi velocity", "method": {"name": "r²SCAN", "program": "The DFT code and BoltzTraP2 26.3.1", "known_error": "In our tests on 28 metals, its plasma frequencies missed the measured ones by 13% in the median and were mostly too high, most of all in the magnets Fe and FeSn, at 1.7 and 2.6 times the measured."}, "notes": ["BoltzTraP2 interpolated the bands from 800 irreducible k-points. The sums over the Fermi surface are at 300 K, without spin–orbit coupling. The plasma frequency is Drude's, unscreened. All electrons are taken to have one mean free path λ, which isn't calculated. Correlations that make electrons heavier are left out."], "caution": "Some of these results are doubtful; see the notes after them.", "structure": {"cell": {"a": 4.575, "c": 7.451}, "sites": [["Y", "2a", 0, 0, 0], ["Pd", "2b", "1/3", "2/3", 0.1654], ["Sb", "2b", "1/3", "2/3", 0.7735]], "relaxed_in": "r²SCAN", "starting_structure": "a calculated one from the Alexandria database"}, "values": {"plasma_frequency_eV": 1.11, "rms_fermi_velocity_1e5_m_per_s": 3.53, "resistivity_times_mean_free_path_1e-16_ohm_m2": 193, "lowest_plasma_frequency_eV": 0.86, "highest_plasma_frequency_eV": 1.22, "resistivity_times_mean_free_path_along_best_axis_1e-16_ohm_m2": 186, "resistivity_times_mean_free_path_along_worst_axis_1e-16_ohm_m2": 210}, "ground_state": {"method": "r²SCAN", "program": "dft", "energy_above_hull_meV_per_atom": 56, "magnetic_order": "none"}, "notes_on_the_results": {"notes": ["The plasma frequency is 1.22 eV in the ab plane and 0.86 along c, with a root mean square of 1.11. On their own k-mesh, these sums have 0.085 states per eV and atom at the Fermi level.", "The resistivity times λ is 186 × 10⁻¹⁶ Ω m² in the ab plane and 210 along c, with a harmonic mean of 193.", "In this method it has few carriers, whose number rests on a slight overlap of the bands, so these figures are only rough.", "The remaining notes are on the crystal's structure and ground state.", "The crystal lies 56 meV per atom above another structure of this formula, one from the Materials Project in space group F-43m."]}, "run_times": {"this_property": ["r²SCAN single point with band energies, 2 runs (6 atoms, 486 k-points): 17 s (bands at 56 k-points) and 23 s (bands at 120 k-points) on 4 vCPUs (Intel Xeon).", "r²SCAN single point with band energies, 5 runs (6 atoms, 486 k-points): from 10 s (bands at 308 k-points) to 15 s (bands at 320 k-points) on 16 vCPUs, summing to 58 s.", "BoltzTraP2, band interpolation and Boltzmann transport, 4 runs (6 atoms, 4 bands): from 3 s (308 irreducible k-points) to 8 s (800 irreducible k-points) on 4 vCPUs (AMD EPYC), summing to 19 s.", "Together these used 19 vCPU-minutes."]}}